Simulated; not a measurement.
{"formula": "CdInPS", "space_group": "R3m", "property": "point defect", "of": {"defect": "interstitial H"}, "method": {"name": "HSE06 supercell at one k-point, with the atoms held where r²SCAN+rVV10 left them after a search in PBEsol, and corrected for its size", "program": "VASP 6.6.1, with our DFT code for the band gap and the permittivities, and pydefect 0.10.1 for the correction", "known_error": "Hydrogen's levels were 0.09 eV from measured ones on average in eight semiconductors."}, "notes": ["Charges from +1 to −1 were calculated, in a supercell of 48 atoms whose images lie 11.0 Å apart. There, at one mean-value k-point, away from Γ, VASP relaxed twelve defect structures with PBEsol, and then, with r²SCAN+rVV10, the best at each charge that the defect held. A relaxation stops, often at its first step in the second functional, once it is predicted to gain under 4 meV more in the first or 8 meV in the second, and that gain is counted. One that runs out of steps may have up to 50 meV left. The size correction (after Kumagai and Oba) uses a static permittivity of 10.6 to 10.8 by axis.", "Only its likeliest places were calculated, so a lower one may have been missed. Only the nearest neighbours are listed, so longer bonds may be left out.", "A shallow level's depth isn't the hybrid's own, since the model takes its mass and permittivity from the study in r²SCAN.", "The remaining notes are on the crystal's structure and ground state.", "The gap in r²SCAN+rVV10 is typically 20 to 30% too narrow, by our tests."], "values": {"host_band_gap_eV": 1.58, "stable_charges": [1, 0], "transition_levels": [{"charges": "+1/0", "above_valence_band_eV": 1.56, "below_conduction_band_eV": 0.01, "kind": "shallow donor"}]}, "structure": {"cell": {"a": 4.148, "c": 20.371}, "sites": [["Cd", "3a", 0, 0, 0], ["In", "3a", 0, 0, 0.4966], ["P", "3a", 0, 0, 0.1242], ["S", "3a", 0, 0, 0.6208]], "relaxed_in": "r²SCAN+rVV10", "starting_structure": "a calculated one, made by putting other elements into a structure from the Materials Project or the Crystallography Open Database and relaxing it with the learned potential PET-OMat"}, "ground_state": {"method": "r²SCAN+rVV10", "program": "our DFT code", "energy_above_hull_meV_per_atom": 12, "magnetic_order": "none"}, "notes_on_the_results": {"notes": ["VASP then ran HSE06 on three of the defect's structures and on the perfect cell, with the atoms held. Those are the states that were stable in r²SCAN or might become so, and the hybrid hasn't tested any other charge. The valence-band top is the perfect cell's highest level, moved by r²SCAN's step from its k-point to the true top, and the gap of 1.6 eV is HSE06's by our DFT code.", "As the Fermi level rises through the gap, the defect's charge goes from +1 to 0. (+1/0) is shallow: no deeper state of its electron was found, and a hydrogen-like model with a calculated band mass of 0.13 free-electron masses binds it by roughly 0.015 eV. No negative state was found to be stable in the gap (though the crossing (+1/−1) lies only 0.13 eV inside the conduction band).", "Counting from the valence-band top, the study from r²SCAN+rVV10's energies, in the same gap, has (+1/−1) at 1.55 eV.", "At a charge of +1, it has 1 P at 1.44 Å, and one Cd atom has moved 0.7 Å away from it."]}, "run_times": {"this_property": ["Our DFT code, r²SCAN single point, 2 runs (4 atoms): 5 s (108 k-points) and 9 s (392 k-points) on 4 vCPUs (AMD EPYC).", "Our DFT code, r²SCAN single point with band energies, 2 runs (4 atoms, 108 k-points): 5 s (bands at 3 k-points) and 8 s (bands at 68 k-points) on 4 vCPUs (AMD EPYC).", "Our DFT code, HSE06 single point (4 atoms, 196 k-points): 12 s on 16 vCPUs (AMD EPYC).", "Our DFT code, r²SCAN single point with band energies (4 atoms, 196 k-points, bands at 4 k-points): 5 s on 4 vCPUs (AMD EPYC 9R45).", "Our DFT code, r²SCAN DFPT Γ-point phonons, permittivity and Born charges with their ground state (4 atoms, 256 k-points, 864-point k-mesh for the density and further k-points of its own for the field's response): 62 s on 4 vCPUs (Intel Xeon 6975P-C).", "pydefect, finite-size charge corrections, 14 runs: 2 to 6 s each on 4 vCPUs (AMD EPYC), summing to 42 s.", "Its runs, timed or not, include those on the perfect crystal, and the semilocal search for the defect's structures."]}}